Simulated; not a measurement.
{"material": "amorphous Mg₀.₇B₀.₃O₁.₁₅ on monolayer WS₂", "family": "amorphous insulators on monolayer channels", "design": {"channel": "WS2", "host": "Mg", "guest": "B", "share": 0.3, "nitrogen": 0}, "what": "one periodic stack of amorphous Mg₀.₇B₀.₃O₁.₁₅ and monolayer WS₂, with two interfaces", "formula": "Mg47W12B20H8O81S24", "method": "A stack is periodic, with one perfect trigonal prismatic sheet of 12 formula units between the two faces of a film of the insulator. The film was melted and quenched alone by the learned potential PET-MAD, with every mass set to 25 u, and four hydrogens on each face, which extra anions balance (two H₂O in an oxide). Restraints kept it within 21 Å, the anions apart, and each hydrogen on an anion near its face. That potential, with D3's dispersion, laid the sheet on the film and set the stack's height. Then r²SCAN+rVV10 relaxed its atoms for up to about eight steps at Γ, and r²SCAN at one other k-point lined up the sheet and the film's middle by the potentials at their atoms. The insulator's edges are medians over 6 cells of the glass alone, which PET-MAD quenched and r²SCAN relaxed. They are from PBE0 with 1/ε∞ of exact exchange, in one snapshot of PET-MAD's zero-point and 300 K vibrations. The sheet is cut from the 2H crystal, as r²SCAN+rVV10 relaxes that. Its edges are the free sheet's in HSE06, each moved as spin–orbit coupling moves r²SCAN's. The code is our DFT code, but for the crystal, the spin–orbit shifts and the glass's ε∞, which are VASP's.", "check_against_measurements": {"summary": "This method failed its check, against 20 barriers for holes by photoemission on MoS₂ and WS₂ of one or more layers. A change of insulator was 1.31 eV off (root mean square), where 0.5 was allowed and predicting no change gives 1.28. The values were 1.0 eV off, and the worst, one each of TiO₂ and ZnO, 2.5 eV. Three changes of channel on silica were 0.95 eV off, against 0.57. Six conduction edges by internal photoemission were from 0.4 eV too low to 1.4 eV too high. These figures are from before hydrogen was tethered to the anions in the melt. The channel's gap, which the barrier for electrons subtracts, is unchecked, as are the density, the permittivity and the bonds.", "properties": {}}, "caveats": ["The barriers rest on the dipoles of the film's faces, which the potential and the assumed amount of hydrogen set, and the standard errors leave that out. The potential feels no long-range field, and nothing keeps a film unpolarised. So a stack's barriers are for the film's middle, between faces whose own can differ by 2 eV. An insulator that is grown on a sheet may meet it quite differently, and its screening of the sheet's gap isn't included.", "A stack has a gap if r²SCAN gives it over 0.3 eV at its one k-point. The others are averaged in, and the mean is unsound if they are the majority.", "By our own rule, a cell is partly crystallised if its cations' strongest Bragg peak is over half a perfect crystal's. Glassy ones have 0.15 to 0.4 of it, and some lie between.", "The hybrid's gaps of these glasses can miss those of real films by about 2 eV either way. Silica's is 9.9 eV against a measured 8.9 (Afanas'ev and Stesmans, 2000).", "The quick quench leaves defects in some films, such as molecules of water, or silicon with under four anions."], "this_stack": {"electron_barrier_ev": 2.939, "hole_barrier_ev": 2.015, "r2scan_gap_at_one_k_point_ev": 2.095}, "mean_of_all_stacks": {"electron_barrier_ev": 3.022, "hole_barrier_ev": 1.932, "percent_with_a_gap": 100.0}, "partly_crystallised": false, "strongest_bragg_peak_of_the_cations": 0.261, "closest_pair_across_without_hydrogen": {"atoms": "S–O", "angstrom": 3.02}, "hydrogens_on_no_anion": 0, "quench_ps": 15.0, "structure_from_learned_potential": {"lattice_angstrom": [[10.97, 0.0, 0.0], [-5.485, 9.5, 0.0], [0.0, 0.0, 25.513]], "sites_fractional": [["W", 0.1627, 0.666, 0.0652], ["S", 0.8298, 0.3318, 0.0039], ["S", 0.8294, 0.3328, 0.1267], ["W", 0.3289, 0.9982, 0.0649], ["S", 0.9963, 0.6649, 0.0035], ["S", 0.995, 0.6651, 0.1258], ["W", 0.161, 0.164, 0.0656], ["S", 0.8285, 0.8321, 0.0038], ["S", 0.8295, 0.8324, 0.1264], ["W", 0.3298, 0.4993, 0.0656], ["S", 0.996, 0.1656, 0.004], ["S", 0.9957, 0.1657, 0.1269], ["W", 0.4966, 0.8323, 0.0652], ["S", 0.163, 0.4992, 0.0046], ["S", 0.1632, 0.4998, 0.1265], ["W", 0.4968, 0.3323, 0.0654], ["S", 0.1624, 0.9987, 0.0037], ["S", 0.1611, 0.9964, 0.1259], ["W", 0.6623, 0.6654, 0.0654], ["S", 0.3287, 0.3311, 0.0051], ["S", 0.329, 0.3314, 0.1266], ["W", 0.8293, 0.9991, 0.0654], ["S", 0.4955, 0.6647, 0.0041], ["S", 0.496, 0.6661, 0.1268], ["W", 0.6635, 0.1654, 0.0652], ["S", 0.3294, 0.8319, 0.0038], ["S", 0.3301, 0.833, 0.126], ["W", 0.8291, 0.4984, 0.0649], ["S", 0.4962, 0.1654, 0.0041], ["S", 0.4963, 0.1649, 0.1259], ["W", 0.9948, 0.8311, 0.0646], ["S", 0.6622, 0.4987, 0.004], ["S", 0.663, 0.4992, 0.1267], ["W", 0.9959, 0.3317, 0.0655], ["S", 0.663, 0.999, 0.0038], ["S", 0.6627, 0.9992, 0.1265], ["Mg", 0.8559, 0.2177, 0.6027], ["O", 0.8316, 0.1974, 0.2735], ["O", 0.1867, 0.3075, 0.7741], ["O", 0.7944, 0.9935, 0.6065], ["O", 0.5637, 0.5761, 0.3219], ["Mg", 0.6146, 0.2916, 0.5188], ["O", 0.7157, 0.9913, 0.8123], ["B", 0.7632, 0.1279, 0.7912], ["O", 0.4869, 0.5298, 0.6547], ["O", 0.0158, 0.1144, 0.8658], ["Mg", 0.6257, 0.1013, 0.2861], ["Mg", 0.9465, 0.6445, 0.7465], ["Mg", 0.2574, 0.2073, 0.2662], ["O", 0.2934, 0.5761, 0.3682], ["O", 0.1527, 0.0295, 0.3106], ["O", 0.4472, 0.9506, 0.6858], ["B", 0.104, 0.6075, 0.2386], ["O", 0.9249, 0.4496, 0.3532], ["B", 0.5811, 0.8725, 0.808], ["O", 0.0564, 0.2512, 0.5943], ["O", 0.4836, 0.8853, 0.5649], ["Mg", 0.9328, 0.4561, 0.5243], ["Mg", 0.2238, 0.2222, 0.3843], ["O", 0.6023, 0.6735, 0.42], ["O", 0.3045, 0.3655, 0.4477], ["O", 0.365, 0.6624, 0.6476], ["O", 0.848, 0.5603, 0.2686], ["Mg", 0.3706, 0.5382, 0.3031], ["Mg", 0.3265, 0.4354, 0.7159], ["Mg", 0.8013, 0.0022, 0.2792], ["O", 0.4266, 0.9328, 0.2951], ["B", 0.4423, 0.607, 0.628], ["Mg", 0.7806, 0.3283, 0.402], ["O", 0.4038, 0.6044, 0.7591], ["O", 0.6748, 0.3717, 0.6644], ["O", 0.2394, 0.4008, 0.8958], ["B", 0.8737, 0.9232, 0.6085], ["O", 0.2381, 0.0378, 0.7104], ["O", 0.0125, 0.089, 0.2586], ["Mg", 0.9506, 0.0266, 0.7979], ["B", 0.098, 0.7778, 0.5536], ["O", 0.166, 0.7439, 0.5919], ["Mg", 0.3146, 0.7614, 0.3473], ["O", 0.0569, 0.0434, 0.4139], ["Mg", 0.487, 0.8887, 0.489], ["O", 0.991, 0.6663, 0.5239], ["Mg", 0.6165, 0.4985, 0.6961], ["O", 0.7246, 0.6737, 0.4931], ["O", 0.9572, 0.4764, 0.7206], ["O", 0.8777, 0.4403, 0.602], ["O", 0.1564, 0.7359, 0.2282], ["Mg", 0.1286, 0.0008, 0.4759], ["Mg", 0.0202, 0.5794, 0.6517], ["O", 0.472, 0.8749, 0.7863], ["Mg", 0.2375, 0.9082, 0.2743], ["O", 0.3311, 0.6712, 0.4824], ["O", 0.3452, 0.0721, 0.6145], ["Mg", 0.1875, 0.0848, 0.5848], ["B", 0.6599, 0.7354, 0.4683], ["B", 0.7878, 0.1749, 0.4801], ["Mg", 0.726, 0.7635, 0.3549], ["Mg", 0.7183, 0.5526, 0.434], ["O", 0.1457, 0.4966, 0.5325], ["O", 0.8948, 0.7018, 0.3969], ["O", 0.3182, 0.0894, 0.2328], ["Mg", 0.5036, 0.0389, 0.6106], ["B", 0.1917, 0.5722, 0.4866], ["Mg", 0.374, 0.2062, 0.6709], ["Mg", 0.9471, 0.631, 0.3334], ["Mg", 0.4466, 0.7759, 0.7133], ["O", 0.4465, 0.3458, 0.7268], ["O", 0.0073, 0.9834, 0.6282], ["O", 0.2803, 0.2818, 0.6183], ["Mg", 0.4694, 0.0395, 0.7587], ["O", 0.2468, 0.3802, 0.2519], ["Mg", 0.6353, 0.8265, 0.5667], ["B", 0.4809, 0.6204, 0.8012], ["Mg", 0.9286, 0.1027, 0.3863], ["O", 0.7956, 0.7866, 0.5928], ["O", 0.6612, 0.2263, 0.5882], ["B", 0.4779, 0.849, 0.2714], ["Mg", 0.6381, 0.0268, 0.3998], ["O", 0.7657, 0.6775, 0.7273], ["O", 0.4178, 0.9135, 0.4146], ["Mg", 0.0828, 0.2886, 0.5221], ["Mg", 0.02, 0.3225, 0.7251], ["O", 0.3916, 0.7099, 0.2767], ["Mg", 0.3528, 0.2892, 0.793], ["O", 0.6423, 0.8409, 0.4877], ["B", 0.3226, 0.2947, 0.4893], ["O", 0.4789, 0.5002, 0.8243], ["O", 0.4668, 0.6162, 0.5739], ["O", 0.4482, 0.3277, 0.5109], ["O", 0.6085, 0.4217, 0.3763], ["O", 0.12, 0.9081, 0.5422], ["Mg", 0.0839, 0.3039, 0.8379], ["Mg", 0.2515, 0.8954, 0.6587], ["B", 0.1653, 0.3041, 0.6283], ["Mg", 0.7706, 0.3079, 0.7119], ["B", 0.5281, 0.449, 0.3426], ["Mg", 0.068, 0.8942, 0.3724], ["O", 0.6442, 0.1736, 0.3598], ["O", 0.6671, 0.4494, 0.5768], ["Mg", 0.3195, 0.6919, 0.5729], ["O", 0.8452, 0.201, 0.6799], ["B", 0.0206, 0.9933, 0.2906], ["Mg", 0.5012, 0.2199, 0.3499], ["O", 0.3923, 0.3283, 0.3305], ["Mg", 0.0292, 0.6833, 0.445], ["O", 0.904, 0.873, 0.307], ["O", 0.1906, 0.8804, 0.4393], ["O", 0.1453, 0.7788, 0.3375], ["O", 0.0902, 0.5408, 0.4486], ["O", 0.6428, 0.1063, 0.4808], ["Mg", 0.0357, 0.2851, 0.2757], ["B", 0.7501, 0.7938, 0.7213], ["O", 0.6379, 0.8035, 0.7031], ["O", 0.8673, 0.9299, 0.7288], ["Mg", 0.3957, 0.5734, 0.429], ["O", 0.5735, 0.7472, 0.8245], ["Mg", 0.4757, 0.4321, 0.5809], ["O", 0.0819, 0.954, 0.7807], ["O", 0.1653, 0.3769, 0.671], ["O", 0.8792, 0.2413, 0.5211], ["O", 0.7727, 0.4197, 0.4698], ["O", 0.0508, 0.4782, 0.2507], ["Mg", 0.091, 0.4464, 0.3784], ["B", 0.7194, 0.372, 0.6102], ["B", 0.3243, 0.9662, 0.4171], ["B", 0.0046, 0.5385, 0.8374], ["O", 0.1964, 0.187, 0.5116], ["O", 0.8486, 0.1904, 0.4311], ["O", 0.907, 0.202, 0.7879], ["O", 0.956, 0.6144, 0.8215], ["O", 0.0535, 0.4641, 0.8543], ["Mg", 0.8059, 0.6425, 0.5541], ["Mg", 0.028, 0.9165, 0.6992], ["B", 0.2174, 0.0279, 0.7652], ["O", 0.7438, 0.9546, 0.3584], ["O", 0.0608, 0.7563, 0.6877], ["Mg", 0.8278, 0.3746, 0.2822], ["O", 0.0851, 0.2729, 0.3517], ["O", 0.3507, 0.0952, 0.4], ["O", 0.6755, 0.1715, 0.7719], ["O", 0.6111, 0.9219, 0.2528], ["O", 0.338, 0.0981, 0.795], ["Mg", 0.7681, 0.005, 0.6835], ["O", 0.6049, 0.2683, 0.2741], ["H", 0.5653, 0.2834, 0.243], ["H", 0.3766, 0.1055, 0.2027], ["H", 0.2538, 0.4168, 0.217], ["H", 0.7883, 0.5881, 0.2515], ["H", 0.2263, 0.4741, 0.9111], ["H", 0.0555, 0.0798, 0.891], ["H", 0.2514, 0.3528, 0.9255], ["H", 0.5383, 0.5296, 0.8549]]}, "structure_after_r2scan": {"lattice_angstrom": [[10.97, 0.0, 0.0], [-5.485, 9.5, 0.0], [0.0, 0.0, 25.513]], "sites_fractional": [["W", 0.164, 0.6768, 0.0634], ["S", 0.8314, 0.3422, 0.0012], ["S", 0.8303, 0.3425, 0.1246], ["W", 0.3301, 0.0089, 0.0627], ["S", 0.9976, 0.6753, 0.0011], ["S", 0.9954, 0.6751, 0.124], ["W", 0.1626, 0.1746, 0.0631], ["S", 0.8298, 0.8424, 0.0011], ["S", 0.8305, 0.8423, 0.1244], ["W", 0.3311, 0.5097, 0.0633], ["S", 0.9971, 0.1762, 0.0015], ["S", 0.9969, 0.1756, 0.1249], ["W", 0.4976, 0.8428, 0.0629], ["S", 0.1638, 0.5101, 0.0023], ["S", 0.1644, 0.5097, 0.1247], ["W", 0.4981, 0.3426, 0.0628], ["S", 0.1632, 0.0089, 0.0011], ["S", 0.1619, 0.007, 0.124], ["W", 0.6636, 0.6757, 0.0629], ["S", 0.3302, 0.3417, 0.0021], ["S", 0.3307, 0.3415, 0.1244], ["W", 0.8307, 0.0093, 0.0629], ["S", 0.4969, 0.6756, 0.0014], ["S", 0.4977, 0.6764, 0.1248], ["W", 0.6649, 0.1756, 0.0626], ["S", 0.3304, 0.8424, 0.0014], ["S", 0.3317, 0.8437, 0.1245], ["W", 0.8305, 0.5087, 0.0625], ["S", 0.4976, 0.1756, 0.0013], ["S", 0.4986, 0.1758, 0.1237], ["W", 0.9963, 0.8417, 0.0624], ["S", 0.6639, 0.5093, 0.0012], ["S", 0.6643, 0.509, 0.1244], ["W", 0.9971, 0.3423, 0.0633], ["S", 0.6643, 0.0088, 0.0011], ["S", 0.6643, 0.0095, 0.1244], ["Mg", 0.8561, 0.2142, 0.6032], ["O", 0.8297, 0.1969, 0.2723], ["O", 0.1923, 0.3099, 0.7758], ["O", 0.7951, 0.9899, 0.607], ["O", 0.5639, 0.5734, 0.3214], ["Mg", 0.6145, 0.2857, 0.5197], ["O", 0.7217, 0.9885, 0.8151], ["B", 0.7675, 0.1243, 0.793], ["O", 0.4862, 0.5251, 0.6557], ["O", 0.023, 0.1181, 0.8684], ["Mg", 0.6226, 0.1011, 0.2847], ["Mg", 0.9406, 0.6365, 0.7476], ["Mg", 0.2597, 0.2078, 0.2671], ["O", 0.2921, 0.5759, 0.3673], ["O", 0.1535, 0.0319, 0.311], ["O", 0.447, 0.9463, 0.6885], ["B", 0.1056, 0.6081, 0.2392], ["O", 0.9227, 0.449, 0.3538], ["B", 0.5879, 0.8687, 0.8103], ["O", 0.0569, 0.2499, 0.5944], ["O", 0.4827, 0.8807, 0.5663], ["Mg", 0.9341, 0.4544, 0.5249], ["Mg", 0.2205, 0.2193, 0.3846], ["O", 0.6003, 0.6723, 0.4202], ["O", 0.3031, 0.3646, 0.4479], ["O", 0.3643, 0.6581, 0.6498], ["O", 0.8484, 0.558, 0.2666], ["Mg", 0.3712, 0.5388, 0.3027], ["Mg", 0.3288, 0.433, 0.7173], ["Mg", 0.798, 0.0003, 0.2788], ["O", 0.4238, 0.9312, 0.2938], ["B", 0.4415, 0.6029, 0.6295], ["Mg", 0.7769, 0.326, 0.4021], ["O", 0.4131, 0.6019, 0.7611], ["O", 0.6791, 0.3703, 0.6661], ["O", 0.2478, 0.4264, 0.891], ["B", 0.8746, 0.9197, 0.609], ["O", 0.2365, 0.0333, 0.7129], ["O", 0.0083, 0.0859, 0.2591], ["Mg", 0.949, 0.0206, 0.8016], ["B", 0.0967, 0.7747, 0.5542], ["O", 0.1635, 0.7398, 0.5929], ["Mg", 0.3122, 0.761, 0.3471], ["O", 0.0538, 0.0402, 0.4142], ["Mg", 0.486, 0.8884, 0.4903], ["O", 0.9892, 0.6639, 0.5243], ["Mg", 0.6159, 0.4937, 0.6969], ["O", 0.7183, 0.668, 0.4942], ["O", 0.9595, 0.4724, 0.7222], ["O", 0.8788, 0.4376, 0.6027], ["O", 0.1566, 0.7346, 0.2256], ["Mg", 0.1273, 0.9978, 0.4758], ["Mg", 0.0199, 0.5762, 0.6524], ["O", 0.4791, 0.8715, 0.7885], ["Mg", 0.234, 0.9058, 0.273], ["O", 0.3306, 0.6704, 0.4825], ["O", 0.344, 0.0657, 0.6163], ["Mg", 0.188, 0.0803, 0.5854], ["B", 0.6574, 0.7333, 0.4689], ["B", 0.7819, 0.1719, 0.4809], ["Mg", 0.7299, 0.7604, 0.356], ["Mg", 0.7114, 0.5476, 0.4347], ["O", 0.1468, 0.4952, 0.5333], ["O", 0.888, 0.6986, 0.3963], ["O", 0.3115, 0.086, 0.2306], ["Mg", 0.5039, 0.0343, 0.6124], ["B", 0.1918, 0.5706, 0.4871], ["Mg", 0.3717, 0.2001, 0.6722], ["Mg", 0.9433, 0.6296, 0.3326], ["Mg", 0.4506, 0.7726, 0.7152], ["O", 0.4464, 0.3404, 0.7276], ["O", 0.0071, 0.9801, 0.6303], ["O", 0.28, 0.2767, 0.6183], ["Mg", 0.4725, 0.0347, 0.7613], ["O", 0.2461, 0.3786, 0.252], ["Mg", 0.6351, 0.8232, 0.5674], ["B", 0.4903, 0.617, 0.803], ["Mg", 0.9254, 0.0999, 0.3874], ["O", 0.7983, 0.7836, 0.5927], ["O", 0.6626, 0.2217, 0.5906], ["B", 0.4759, 0.8482, 0.2696], ["Mg", 0.6351, 0.023, 0.3981], ["O", 0.7648, 0.6721, 0.7288], ["O", 0.415, 0.9106, 0.4139], ["Mg", 0.0827, 0.2864, 0.522], ["Mg", 0.0225, 0.3191, 0.7256], ["O", 0.3918, 0.7085, 0.2746], ["Mg", 0.3562, 0.2871, 0.7944], ["O", 0.6427, 0.841, 0.488], ["B", 0.322, 0.2924, 0.4892], ["O", 0.4907, 0.4971, 0.8253], ["O", 0.4655, 0.6128, 0.5752], ["O", 0.4477, 0.3241, 0.5105], ["O", 0.6062, 0.4176, 0.3765], ["O", 0.1214, 0.9061, 0.5424], ["Mg", 0.0853, 0.3046, 0.8379], ["Mg", 0.2512, 0.8906, 0.6609], ["B", 0.1657, 0.2999, 0.6286], ["Mg", 0.7727, 0.3036, 0.7131], ["B", 0.5267, 0.4459, 0.3425], ["Mg", 0.0653, 0.8921, 0.3719], ["O", 0.6414, 0.1715, 0.3586], ["O", 0.6651, 0.4424, 0.5778], ["Mg", 0.3184, 0.6876, 0.5743], ["O", 0.8477, 0.1975, 0.6809], ["B", 0.0202, 0.9918, 0.2908], ["Mg", 0.4963, 0.2157, 0.3508], ["O", 0.3903, 0.3256, 0.3306], ["Mg", 0.0215, 0.6759, 0.4451], ["O", 0.907, 0.8684, 0.3072], ["O", 0.185, 0.8736, 0.4382], ["O", 0.1418, 0.7768, 0.3356], ["O", 0.0889, 0.5369, 0.4494], ["O", 0.6369, 0.1083, 0.4836], ["Mg", 0.0338, 0.2829, 0.2767], ["B", 0.751, 0.7896, 0.7226], ["O", 0.641, 0.8007, 0.7028], ["O", 0.8679, 0.9251, 0.7317], ["Mg", 0.3934, 0.5724, 0.4286], ["O", 0.5821, 0.7441, 0.8268], ["Mg", 0.4746, 0.4282, 0.5811], ["O", 0.0835, 0.9524, 0.7846], ["O", 0.167, 0.3711, 0.6721], ["O", 0.8786, 0.2394, 0.5206], ["O", 0.7737, 0.4197, 0.4701], ["O", 0.0535, 0.4793, 0.2521], ["Mg", 0.0901, 0.4461, 0.3786], ["B", 0.7206, 0.3681, 0.6116], ["B", 0.3199, 0.9613, 0.4171], ["B", 0.9804, 0.5202, 0.8393], ["O", 0.1958, 0.1838, 0.5114], ["O", 0.8364, 0.1802, 0.4311], ["O", 0.911, 0.1979, 0.789], ["O", 0.9312, 0.5951, 0.8228], ["O", 0.0317, 0.4493, 0.8577], ["Mg", 0.8017, 0.6356, 0.5543], ["Mg", 0.0284, 0.9133, 0.7014], ["B", 0.2182, 0.0242, 0.7678], ["O", 0.7425, 0.9514, 0.3569], ["O", 0.0595, 0.7518, 0.69], ["Mg", 0.8261, 0.3728, 0.2833], ["O", 0.0816, 0.2709, 0.3526], ["O", 0.3465, 0.0915, 0.4009], ["O", 0.6791, 0.1668, 0.7738], ["O", 0.6091, 0.9231, 0.2504], ["O", 0.3406, 0.0941, 0.7969], ["Mg", 0.7738, 0.0022, 0.6843], ["O", 0.6036, 0.2692, 0.2728], ["H", 0.5745, 0.2983, 0.2422], ["H", 0.3849, 0.1077, 0.2057], ["H", 0.2502, 0.4169, 0.2177], ["H", 0.7826, 0.5823, 0.2524], ["H", 0.2191, 0.4906, 0.9044], ["H", 0.0719, 0.0886, 0.8915], ["H", 0.2749, 0.3921, 0.9212], ["H", 0.5581, 0.5269, 0.8534]]}, "definitions": "The barrier for holes is the channel's valence edge less the insulator's, and that for electrons is the insulator's conduction edge less the channel's. By our own rule, the glass's valence edge passes over one filled level for every 20 anions, which in oxides usually puts it 0.2 to 0.7 eV under the highest, and with nitrogen can put it further. Its conduction edge passes over up to as many empty levels that are spread over fewer than ten atoms.", "run_times": ["r²SCAN and HSE06 on the channel in our DFT code, 2 runs (3 to 12 atoms): 22 to 28 s each on 16 vCPUs (AMD EPYC, Intel Xeon).", "melt, quench and vibrations of the glass with PET-MAD, 6 runs (129 atoms): 2,353 to 2,825 s each on 4 vCPUs (AMD EPYC).", "r²SCAN relaxation of the glass in our DFT code, 6 runs (129 atoms): 136 to 597 s each on 16 vCPUs (AMD EPYC, Intel Xeon).", "levels of the glass in our DFT code, once with HSE06 and twice with dielectric-dependent PBE0, 6 runs (129 atoms): 251 to 660 s each on 16 vCPUs (Intel Xeon).", "melt and quench of the film with PET-MAD, 16 runs (156 atoms): 1,926 to 3,214 s each on 4 vCPUs (AMD EPYC).", "relaxation of the sheet on the film with PET-MAD and D3, 16 runs (192 atoms): 480 to 947 s each on 4 vCPUs (AMD EPYC, Intel Xeon).", "r²SCAN+rVV10 relaxation of the stack in our DFT code, 16 runs (192 atoms): 54 to 220 s each on 16 vCPUs (AMD EPYC, Intel Xeon)."]}